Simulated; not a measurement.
{"formula": "Na3Tl3SrI8", "space_group": "R-3m", "property": "electric field gradients and quadrupole couplings", "method": {"name": "r²SCAN+rVV10", "program": "dft", "known_error": "In our tests on 74 crystals, 83 quadrupole couplings of various elements lay typically 10% from the measured ones, and within 25% four times in five, though small ones can be far off."}, "notes": ["The gradients are for atoms at rest. Vzz is the tensor's principal value of largest size. A coupling is the size of eQVzz/h, for the isotope's tabulated quadrupole moment Q (Stone, IAEA, INDC(NDS)-0833, 2021). A site's number counts its element's sites in the structure's order.", "Spin–orbit coupling is left out, which can move the gradients at and beside Tl and I. In our tests it moved some heavy elements' by next to nothing, and Bi's in Bi₂Se₃ by over half.", "We haven't compared a gradient at Tl with measurement, so the known error doesn't cover it.", "The remaining notes are on the crystal's structure and ground state.", "Without spin–orbit coupling, the gap in r²SCAN+rVV10 of a halide of Tl or Pb is typically about 10% too narrow.", "With spin–orbit coupling a gap in r²SCAN+rVV10 is usually too narrow, so it needn't be nearer the real one than the gap without."], "values": {"sites": {"Na": {"Vzz_1e21_V_per_m2": -0.048, "asymmetry": 0.12, "isotope": "23Na", "quadrupole_coupling_size_MHz": 0.12, "highest_NQR_line_MHz": 0.06}, "Tl": {"Vzz_1e21_V_per_m2": -3.27, "asymmetry": 0.17}, "Sr": {"Vzz_1e21_V_per_m2": 0.67, "asymmetry": 0.0, "isotope": "87Sr", "quadrupole_coupling_size_MHz": 4.94, "highest_NQR_line_MHz": 0.823}, "I1": {"Vzz_1e21_V_per_m2": 3.39, "asymmetry": 0.0, "Vzz_axis": "along c", "isotope": "127I", "quadrupole_coupling_size_MHz": 56.5, "highest_NQR_line_MHz": 16.9}, "I2": {"Vzz_1e21_V_per_m2": -4.56, "asymmetry": 0.77, "Vzz_axis": "towards a neighbouring Sr", "isotope": "127I", "quadrupole_coupling_size_MHz": 75.8, "highest_NQR_line_MHz": 20.8}}}, "structure": {"cell": {"a": 9.256, "c": 24.074}, "sites": [["Na", "9d", 0.5, 0, 0.5], ["Tl", "9e", 0.5, 0, 0], ["Sr", "3b", 0, 0, 0.5], ["I", "6c", 0, 0, 0.2407], ["I", "18h", 0.1634, 0.8366, 0.0907]], "relaxed_in": "r²SCAN+rVV10", "starting_structure": "a calculated one from the Alexandria database"}, "ground_state": {"method": "r²SCAN+rVV10", "program": "dft", "energy_above_hull_meV_per_atom": 23, "magnetic_order": "none"}, "notes_on_the_results": {"notes": ["By Löwdin's projections, I1's p orbital along the axis of Vzz holds 1.80 electrons, and the two across it 1.83 each on average; I2's p orbital along the axis of Vzz holds 1.84 electrons, and the two across it 1.80 each on average. These counts move charge from anions to cations, so they compare only between sites with like neighbours, and to about 0.03 electron. In our tests an imbalance of under 0.2 electron followed the gradient poorly."]}, "run_times": {"this_property": ["r²SCAN+rVV10 single point with electric field gradients (15 atoms, 4×4×4 k-mesh): 29 s on 4 vCPUs (Intel Xeon).", "r²SCAN+rVV10 single point (15 atoms, 4×4×4 k-mesh): 39 s on 4 vCPUs (Intel Xeon).", "Together these used 4.5 vCPU-minutes."]}}